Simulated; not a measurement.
{"formula": "CdC2O2N2H6I2", "space_group": "P-1", "property": "band gap", "method": {"name": "HSE06, without phonons or spin–orbit coupling, but for the values that name the coupling", "program": "dft"}, "notes": ["HSE06's band edges were sought on its k-mesh, at points where the ground state's bands lie at or near their edges, and where its own levels pointed to a narrower gap. So a place that symmetry doesn't fix is usually taken from those bands, and is only rough.", "The change that spin–orbit coupling makes to the gap is from HSE06 made self-consistent with it.", "Coordinates of k are in the reciprocal axes of the conventional cell."], "structure": {"cell": {"a": 4.169, "b": 7.424, "c": 8.236, "alpha": 115.99, "beta": 95.72, "gamma": 95.55}, "sites": [["Cd", "1a", 0, 0, 0], ["C", "2i", 0.1669, 0.8, 0.2707], ["O", "2i", 0.0273, 0.9349, 0.2556], ["N", "2i", 0.2216, 0.7854, 0.4244], ["H", "2i", 0.1427, 0.8819, 0.5408], ["H", "2i", 0.2556, 0.6856, 0.1536], ["H", "2i", 0.3272, 0.6688, 0.4252], ["I", "2i", 0.4227, 0.6902, 0.816]], "relaxed_in": "r²SCAN+rVV10", "starting_structure": "a calculated one from the Materials Project"}, "values": {"band_gap_eV": 4.03, "gap_type": "indirect", "valence_top_at": "zone-boundary point k = (0, 0.5, 0)", "conduction_bottom_at": "near k = (0.52, −0.47, 0.24)", "least_direct_gap_eV": 4.08, "least_direct_gap_at": "Γ", "band_gap_with_spin_orbit_eV": 3.92, "least_direct_gap_with_spin_orbit_eV": 4.01}, "ground_state": {"method": "r²SCAN+rVV10", "program": "dft", "energy_above_hull_meV_per_atom": 87, "band_gap_eV": 3.42, "band_gap_with_spin_orbit_eV": 3.33, "magnetic_order": "none"}, "notes_on_the_results": {"on_the_method": {"known_error": "In our tests on crystals other than halides to which it gave 4 to 6 eV, HSE06 missed 14 measured band gaps by 0.4 eV on average, nearly always too narrow, and 28 edges of absorption by as much, either way."}}, "run_times": {"this_property": ["HSE06 single point with band energies, 2 runs (15 atoms): 14 s (16 k-points, bands at 2 k-points) and 27 s (40 k-points, bands at 5 k-points) on 16 vCPUs (AMD EPYC).", "HSE06+SOC single point with band energies (15 atoms, 16 k-points, bands at 2 k-points): 88 s on 16 vCPUs (AMD EPYC).", "Together these used 34 vCPU-minutes."]}}